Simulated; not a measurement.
{"formula": "LiSrP3O9", "space_group": "P-1", "property": "relaxed structure and formation energy", "method": {"name": "r²SCAN", "program": "dft", "known_error": "On oxides and halides in our tests, it missed measured formation enthalpies by 0.07 eV per atom and volumes by 1% on average. Its competing phases and elements may have used any of our builds. Put on one zero, their energies agreed within 0.13 meV per atom in nine of ten, but about one magnetic run in fifty ended in another state."}, "notes": ["A learned potential took the relaxation's first steps, and DFT finished it. No distortion of lower symmetry was looked for, except any that an order of spins or orbitals brings, so the crystal may be unstable against one.", "The hull is built from a list of measured and predicted phases of these elements, in the same method. Most of those were relaxed by a learned potential and then loosely by DFT, which in a few left the potential's cell as it was.", "A label such as P1 counts that element's sites, in the structure's order.", "The formation energy is relative to bcc Li, fcc Sr (ferromagnetic in r²SCAN, unlike the real metal; the moments lower that metal by about 8 meV per Sr atom), black P (measured enthalpies usually start from red P or else from white P, which lies higher) and O₂ molecules.", "Our list of phases has no other structure of this formula, so none was compared.", "The gap in r²SCAN is typically 20 to 30% too narrow, by our tests."], "structure": {"cell": {"a": 6.783, "b": 7.196, "c": 7.388, "alpha": 83.48, "beta": 80.36, "gamma": 81.47}, "sites": [["Li", "2i", 0.034, 0.1754, 0.1743], ["Sr", "2i", 0.4834, 0.7721, 0.8487], ["P", "2i", 0.0878, 0.6145, 0.2166], ["P", "2i", 0.2708, 0.8445, 0.4418], ["P", "2i", 0.3501, 0.2858, 0.7668], ["O", "2i", 0.1238, 0.749, 0.0493], ["O", "2i", 0.1459, 0.3555, 0.6905], ["O", "2i", 0.1501, 0.4087, 0.2036], ["O", "2i", 0.181, 0.6715, 0.3849], ["O", "2i", 0.2082, 0.8561, 0.6434], ["O", "2i", 0.2437, 0.014, 0.3089], ["O", "2i", 0.3354, 0.1154, 0.902], ["O", "2i", 0.4329, 0.4408, 0.835], ["O", "2i", 0.4887, 0.2313, 0.5754]], "relaxed_in": "r²SCAN", "before_relaxation": {"source": "a measured one from the Crystallography Open Database", "space_group": "P-1", "cell": {"a": 6.776, "b": 7.172, "c": 7.361, "alpha": 83.64, "beta": 79.88, "gamma": 81.5}, "sites": [["Li", "2i", 0.0349, 0.1727, 0.1702], ["Sr", "2i", 0.4831, 0.7722, 0.8473], ["P", "2i", 0.0876, 0.6161, 0.2195], ["P", "2i", 0.2698, 0.8461, 0.444], ["P", "2i", 0.3495, 0.2867, 0.7653], ["O", "2i", 0.1247, 0.7516, 0.0532], ["O", "2i", 0.1462, 0.3546, 0.689], ["O", "2i", 0.1512, 0.4109, 0.2042], ["O", "2i", 0.1777, 0.6735, 0.3884], ["O", "2i", 0.2069, 0.8601, 0.6457], ["O", "2i", 0.2449, 0.0146, 0.31], ["O", "2i", 0.3345, 0.1173, 0.9014], ["O", "2i", 0.4308, 0.4423, 0.832], ["O", "2i", 0.4892, 0.2305, 0.5746]]}}, "values": {"formation_energy_eV_per_atom": -2.64, "energy_above_hull_meV_per_atom": 0, "cohesive_energy_eV_per_atom": 5.43, "band_gap_eV": 6.47, "gap_is_direct": false, "least_direct_gap_eV": 6.48, "density_g_per_cm3": 3.14, "volume_Å3_per_atom": 12.5, "magnetic_order": "none", "dimensions_of_bonding": 3, "is_polar": false, "nearest_neighbours_Å": {"P–O": 1.49, "Li–O": 1.97, "Sr–O": 2.47}, "neighbours": {"Li": "5 O (4 at 1.97 to 2.09 and 1 at 2.64 Å) [distorted LiO₅ square pyramid]", "Sr": "9 O (8 at 2.47 to 2.74 and 1 at 3.11 Å) [1 more O at 3.67 Å]", "P1, P2 and P3": "4 O at 1.49 to 1.63 Å", "O1, O3, O5 and O6": "1 P at 1.49 Å, 1 Li at 1.97 to 2.09 Å and 1 Sr at 2.56 to 2.65 Å", "O2 and O4": "2 P at 1.57 to 1.61 Å (134 to 140° apart)", "O7": "1 P at 1.50 Å, 2 Sr at 2.57 and 2.64 Å and 1 Li at 2.64 Å", "O8": "1 P at 1.49 Å and 2 Sr at 2.47 and 2.74 Å", "O9": "2 P at 1.61 and 1.63 Å (123° apart) and 1 Sr at 3.11 Å"}, "shortest_distances_of_other_pairs_Å": {"Sr–P": 3.19, "Li–Sr": 3.32, "Li–Li": 3.93}, "lowest_mixture_of_other_formulas": [{"formula": "SrP2O6", "space_group": "P2_1/c", "share_of_atoms": 0.643, "formation_energy_eV_per_atom": -2.736, "structure_is_from": "the Materials Project"}, {"formula": "LiPO3", "space_group": "P2/c", "share_of_atoms": 0.357, "formation_energy_eV_per_atom": -2.458}], "energy_above_that_mixture_meV_per_atom": -4}, "measured": ["Measured at an unlisted temperature: a = 6.776 Å, b = 7.172 Å, c = 7.361 Å, α = 83.64°, β = 79.88° and γ = 81.50° (Sun et al., Dalton Transactions, 2019; COD 7700884). The relaxed volume is 0.9% larger. In the measured cell, the relaxed fractional coordinates put every atom within 0.04 Å of its measured place.", "Measured: volume 12.39 Å³/atom (296 K, diffraction)."], "notes_on_the_results": {"notes": ["Through its 5 O, Li shares a face with 1 Sr, an edge with 1 Sr, and corners with 1 Sr and 5 P. Through its 9 O, Sr shares a face with 1 Li, edges with 1 Li, 2 Sr and 2 P, and corners with 1 Li and 6 P. Through its 4 O, P1 shares corners with 2 Li, 2 Sr and 2 P (P–O–P 134 to 140°). Through its 4 O, P2 shares an edge with 1 Sr, and corners with 2 Li, 1 Sr and 2 P (P–O–P 123 to 140°). Through its 4 O, P3 shares an edge with 1 Sr, and corners with 1 Li, 3 Sr and 2 P (P–O–P 123 to 134°).", "The relaxed crystal is itself among the listed phases, and the Materials Project or the COD lists a sample in its space group.", "No moments survive from a start with parallel spins.", "The band gap is indirect, from a point near k = (0.07, −0.11, 0.29) to Γ. At their nearest, the two edges' k-points lie 0.28 Å⁻¹ apart. The least direct gap lies at Γ. Here k is in the reciprocal axes of the conventional cell."]}, "run_times": {"relaxation_and_ground_state": ["The learned potential PET-MAD, first guess at the structure, which DFT may not use (28 atoms): 17 s on 4 vCPUs (Intel Xeon).", "r²SCAN single point, 2 runs (28 atoms): 10 s (36 k-points, spin-polarised) and 16 s (128 k-points) on 16 vCPUs (AMD EPYC).", "r²SCAN relaxation (28 atoms, 36 k-points, 8 steps): 18 s on 16 vCPUs (AMD EPYC).", "r²SCAN single point with band energies, 2 runs (28 atoms, 36 k-points): 10 s (bands at 30 k-points) and 25 s (bands at 131 k-points) on 16 vCPUs (AMD EPYC).", "Together these used 22 vCPU-minutes."]}}